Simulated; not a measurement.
{"formula": "Ir2TaAl", "space_group": "P4/mmm", "property": "electric field gradients and quadrupole couplings", "method": {"name": "r²SCAN", "program": "dft", "known_error": "These runs use's own PAW data, which differ from the ground state's."}, "notes": ["The gradients are for atoms at rest. Vzz is the tensor's principal value of largest size. A coupling is the size of eQVzz/h, for the isotope's tabulated quadrupole moment Q (Stone, IAEA, INDC(NDS)-0833, 2021).", "Spin–orbit coupling is left out, which can move the gradients at and beside Ir and Ta. In our tests it moved some heavy elements' by next to nothing, and Bi's in Bi₂Se₃ by over half."], "caution": "Some of these results are doubtful; see the notes after them.", "structure": {"cell": {"a": 2.895, "c": 6.976}, "sites": [["Ir", "2g", 0, 0, 0.2728], ["Ta", "1c", 0.5, 0.5, 0], ["Al", "1d", 0.5, 0.5, 0.5]], "relaxed_in": "r²SCAN", "starting_structure": "a calculated one from the Alexandria database"}, "values": {"sites": {"Ir": {"Vzz_1e21_V_per_m2": 3.67, "asymmetry": 0.0, "Vzz_axis": "along c", "isotope": "191Ir", "quadrupole_coupling_size_MHz": 72.5, "highest_NQR_line_MHz": 36.2}, "Ta": {"Vzz_1e21_V_per_m2": -1.71, "asymmetry": 0.0, "isotope": "181Ta", "quadrupole_coupling_size_MHz": 131, "highest_NQR_line_MHz": 28.1}, "Al": {"Vzz_1e21_V_per_m2": -0.2, "asymmetry": 0.0, "isotope": "27Al", "quadrupole_coupling_size_MHz": 0.724, "highest_NQR_line_MHz": 0.217}}}, "ground_state": {"method": "r²SCAN", "program": "dft", "energy_above_hull_meV_per_atom": 0, "magnetic_order": "none"}, "notes_on_the_results": {"notes": ["By Löwdin's projections in the DFT code, Ir's d orbitals hold 8.05 electrons, and dxy + dx²−y² − (dxz + dyz)/2 − dz² is −0.04, with z along the axis of Vzz. These counts move charge from anions to cations, so they compare only between sites with like neighbours, and to about 0.03 electron. A positive imbalance makes Vzz more positive, but uneven p orbitals, which aren't counted, often outweigh it.", "The gradient at Ir is less sure than the known error says.", "At Ta and Al, a coarser mesh of k-points may change the gradient by up to a quarter, or by 0.04 × 10²¹ V/m² where it is small."]}, "run_times": {"this_property": ["r²SCAN single point with electric field gradients (4 atoms, 17,248 k-points): 63 s on 4 vCPUs (Intel Xeon).", "r²SCAN single point with electric field gradients on a coarser k-mesh as a check (4 atoms, 6,400 k-points): 58 s on 4 vCPUs (Intel Xeon).", "r²SCAN single point (4 atoms, 3,584 k-points): 12 s on 4 vCPUs (AMD EPYC).", "Together these used 8.9 vCPU-minutes."]}}